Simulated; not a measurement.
{"formula": "ZrNiSn", "space_group": "F-43m", "property": "the elastic constants, and the bulk, shear and Young's moduli", "method": {"name": "small strains, starting from the crystal as relaxed in vdW-DF-cx", "program": "VASP 6.6.1", "run_in": "vdW-DF-cx", "as_run": ["VASP strained the relaxed crystal, in vdW-DF-cx."], "in_general": "The cell is strained slightly along each independent direction, its atoms are relaxed, and the elastic constants are read from the stresses, in the ground state's own method and magnetic order. The moduli are Hill's means for a dense polycrystal at 0 K. They say how a perfect crystal gives at first, and nothing of when it yields or breaks. Our DFT code, VASP or ABINIT gives the forces and stresses, and our own scripts fit the constants to them. Outside our DFT code they also relax the atoms, and they correct VASP's stress for its cutoff."}, "notes": ["VASP strained the relaxed crystal, in vdW-DF-cx."], "structure": {"cell": {"a": 6.08}, "sites": [["Zr", "4a", 0, 0, 0], ["Ni", "4c", 0.25, 0.25, 0.25], ["Sn", "4b", 0.5, 0.5, 0.5]], "relaxed_in": "vdW-DF-cx", "starting_structure": "a calculated one from the Materials Project"}, "values": {"bulk_modulus_in_GPa": 133, "shear_modulus_in_GPa": 78, "Young's_modulus_in_GPa": 196}, "notes_on_the_results": {"notes": ["Elastic constants in GPa (atoms relaxed under strains of about 1%): C₁₁ = 255, C₁₂ = 72.3, C₄₄ = 70.2.", "A polycrystal, by Hill's mean: bulk modulus 133 GPa, shear modulus 78.1 GPa, Young's modulus 196 GPa, Poisson's ratio 0.26."]}, "run_times": {"this_calculation": ["The learned potential PET-OMat, finite-difference Hessian to precondition DFT's relaxation, 2 runs (3 atoms): 11 to 12 s each on 4 vCPUs (Intel Xeon).", "VASP, vdW-DF-cx relaxation in a fixed cell for the elastic constants, 2 runs (3 atoms, 1,024 k-points, 3 steps): 2.5 to 4.0 min each on 16 vCPUs (AMD EPYC).", "Together these used 1.8 vCPU-hours."]}}